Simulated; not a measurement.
{"formula": "Ca3MgZn3", "space_group": "P2_1/m", "property": "optical response and colour of a metal", "method": {"name": "r²SCAN", "program": "dft", "known_error": "In our tests on 21 metals, its reflectance near 633 nm missed the measured one by 4 percentage points in the median, but by 19 to 28 in copper, TiN and AuAl₂, and in an earlier test by 38 in VN."}, "notes": ["The spectrum is that of independent particles, without local fields or spin–orbit coupling. The free electrons' damping isn't calculated, but taken as 0.1 eV. The transitions between bands are smeared by 0.1 eV, and their lifetimes, which would smooth peaks and dips, are left out.", "A reflectance is a flat surface's at normal incidence, and the colour is that of its mirror reflection in daylight. They and ε are means over polarisations. The film is free-standing and has that mean ε, and the sunlight is AM1.5G. The sphere is far smaller than the wavelength, and a value for a range is a mean over photon energy.", "The lowest plasmon is taken as the first energy at which ε₁ rises through zero with an ε₂ under 2, or under 5 if that zero is sharp. The strongest peak of energy loss can lie far higher. Over 8 eV ε₁ often grazes zero, so the plasmon can be many eV wide, and another zero could have counted. Its energy hasn't been tested against measurement."], "structure": {"cell": {"a": 8.942, "b": 4.387, "c": 10.403, "beta": 110.92}, "sites": [["Ca", "2e", 0.0269, 0.25, 0.2614], ["Ca", "2e", 0.6715, 0.25, 0.4174], ["Ca", "2e", 0.6868, 0.25, 0.8636], ["Mg", "2e", 0.2796, 0.25, 0.8317], ["Zn", "2e", 0.0571, 0.25, 0.562], ["Zn", "2e", 0.059, 0.25, 0.9729], ["Zn", "2e", 0.5261, 0.25, 0.0808]], "relaxed_in": "r²SCAN", "starting_structure": "a calculated one from the Alexandria database"}, "values": {"unscreened_plasma_energy_of_free_electrons_eV": 3.55, "least_unscreened_plasma_energy_over_polarisations_eV": 2.96, "polarisation_of_plasmon_and_onset": "in the direction in which the crystal conducts best", "lowest_plasmon_eV": 10.33, "interband_onset_eV": null, "reflectance_percent": {"450 nm": 65, "550 nm": 72, "633 nm": 74, "650 nm": 74}, "permittivity_at_633_nm": {"ε1": -12, "ε2": 8.6}, "interband_ε2": {"0.5 eV": 108, "0.75 eV": 48, "1 eV": 26, "1.25 eV": 19, "1.5 eV": 14, "2 eV": 8.1, "3 eV": 3.3, "5 eV": 4.2}, "plasmonic_quality_−ε1/ε2_at_633_nm": 1.4, "colour_CIELAB": {"L*": 88, "a*": -1, "b*": 5, "C*": 5}, "sunlight_absorbed_by_an_opaque_piece_percent": 26, "daylight_through_a_10_nm_film_percent": 44, "width_of_hyperbolic_range_eV": 0.0, "absorption_of_a_small_sphere_in_water_um2_per_um3": {"400 to 700 nm": 42, "700 to 1350 nm": 4.5}, "mean_interband_ε2_from_800_to_2500_nm": 36}, "ground_state": {"method": "r²SCAN", "program": "dft", "energy_above_hull_meV_per_atom": 41, "magnetic_order": "none"}, "notes_on_the_results": {"notes": ["The free electrons' plasma energy is 3.55 eV (4.3 along b, 3.2 perpendicular to the ab plane and 3.0 along a). The plasmon is given for light polarised in the direction in which the crystal conducts best. That polarisation's ε₁ first rises through zero at 4.21 eV, but with an ε₂ of 3.6 that is too damped to count as a plasmon. With such a loss a zero counts only if its width is under a fifth of its energy, and this one's width is more than that energy. The lowest zero that is sharp, or has little loss, is the plasmon at 10.33 eV.", "Up to 8 eV, the mean ε₂ of the transitions between bands has a local peak of 4.4 at 4.9 eV. For light polarised in the direction in which the crystal conducts best, the ε₂ of the transitions between bands is already over 1 at 0.3 eV, the lowest energy that is looked at, so no onset is given. A clear window, in which it stays under 1 just above the plasmon, is looked for only where the plasmon lies under 5 eV.", "At 633 nm, depending on the polarisation, the reflectance runs from 69 to 79%, a contrast of 9 points by the unrounded values.", "Between 0.5 and 5 eV, a small sphere of it in water absorbs with its most prominent peak at 3.17 eV, where its cross-section for each volume is 106 μm² per μm³ and ε is −3.4 + 2.7i for the polarisation that absorbs most. The sphere's plasmon needs ε₁ near −3.5 and a small ε₂.", "From 4.22 eV to 4.54 eV, ε₁ is negative for one polarisation and positive for another, and that is the widest of several such stretches. But to count as hyperbolic it has to be larger in size than ε₂ in both, and no such range is 0.05 eV wide. Within that stretch it comes nearest at 4.36 eV, where ε is −0.82 + 2.9i at 7° from c and 0.20 + 4.0i along b.", "The remaining notes are on the crystal's structure and ground state.", "Another structure of this formula, one from Alexandria in space group C2/m, lies 18 meV per atom below the crystal."]}, "run_times": {"this_property": ["r²SCAN single point with independent-particle optics (14 atoms, 168 k-points, 84-point k-mesh for the optics, 212 bands, k·p interpolation between the k-points): 68 s on 16 vCPUs (AMD EPYC)."]}}